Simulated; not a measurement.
{"formula": "ZnInGaO4", "crystal": "ordered InGaZnO4", "space_group": "R3m", "property": "how much a point defect lowers the lattice thermal conductivity", "of": {"defect": "Sb on Ga's site", "site": "3a (0, 0, 0.4313)", "charge": 2, "unpaired_electrons": 0, "guest's_distance_from_that_site_in_r²SCAN_Å": 0.01, "masses_amu": {"Sb": 121.8, "Ga": 69.7}, "1e20_per_cm3_as_percent_of_the_atoms": 0.12}, "series": ["Defects on Ga's site in ordered InGaZnO4, at a charge of +2, as scatterers of heat", "Sb on Ga's site in ordered InGaZnO4, at each charge, as a scatterer of heat", "Sb on Ga's site in different crystals, at a charge of +2, as a scatterer of heat"], "method": {"programs": "VASP 6.6.1 for the forces, phono3py 4.13 for three-phonon scattering and the Boltzmann equation, FourPhonon 1.3 for four-phonon scattering, and our own scripts for the sum over the three lowest branches, isotope scattering (by Tamura's formula), relaxations, force constants and T-matrix", "steps": ["The defect's spin and starting structure were taken from a separate search of ours in VASP, among several structures.", "It was relaxed in r²SCAN in supercells of 63 and 175 sites, and from r²SCAN's structure in HSE06 and in PBEsol in 63, each at that method's own lattice constants, in a uniform background charge. Its distances and stretching constants are given for the large supercell in r²SCAN, and for the small one in the other two.", "In each of those, force constants were calculated for the guest and its first neighbours, and for any far-moved or spin-bearing atoms and their neighbours, by moves of ±0.02 Å, with symmetry used for equivalent atoms. In r²SCAN's small supercell that was done for the nearest 15 atoms, out to about the second neighbours, and every method takes the outer ones' part from there. HSE06 and PBEsol take the change from the small supercell to the large one from r²SCAN. Further out, to about 9 Å, the change in the force constants comes from the defect's strain and the pure crystal's third-order constants.", "Each phonon's rate of scattering is the T-matrix's, which holds to all orders for one defect in an endless crystal (after Mingo and others, 2010). It's averaged over the defect's orientations, multiplied by the concentration, and added to the phonon's other rates. A rate that is given for a frequency is a weighted mean over the phonons within about 12% of it, each scaled to it as the fourth power (or within about 20% and as the square, for the pure crystal's). So near a sharp resonance it can be far from the rate at that very frequency. Mass and bonds interfere, so their separate parts don't add up to the whole. A resonance here is a frequency at which one scattering channel's phase shift rises through an odd multiple of π/2, where that channel scatters as strongly as it can. It may be sharp or very broad, and is counted only if the shift goes on by at least 0.1π before it falls back. The shifts are found with the crystal's spectrum smoothed over about 0.2% of its highest frequency, so a resonance that needs a sharper feature of that spectrum, such as a flat band's edge, isn't counted. In 200 tests on coarser grids of frequencies and wavevectors, 96% gave the same result within 3%. In the others the lowest resonance moved by up to 60%, or was found on only one grid.", "The pure crystal was relaxed in each method, at 0 K and with no thermal expansion. HSE06's was relaxed in r²SCAN with the hybrid's change in the forces and stress added, as found in a supercell of 63 atoms.", "Its harmonic force constants come from moving each atom by ±0.02 Å, in r²SCAN in a supercell of 224 atoms. HSE06's and PBEsol's are those, plus the method's own difference from r²SCAN in 63 atoms. Each supercell has one k-point, away from Γ, and a cutoff of 420 eV. The dipoles' long-range part has VASP's Born charges in PBEsol, and the electronic permittivity in r²SCAN from our DFT code. It's multiplied by 1.07 in HSE06 and 0.89 in PBEsol, as fitted to their distant force constants.", "Its third- and fourth-order constants were fitted to the forces in small, randomly shaken supercells, in r²SCAN and in PBEsol. HSE06 has no fit of its own. It takes r²SCAN's, with the third order multiplied by 0.97, the ratio of the two methods' cubic forces in one shaken supercell.", "The conductivity is the lattice's alone, with three-phonon, four-phonon and natural isotope scattering, and is a mean over directions unless one is named. Relaxation times were summed over a mesh of 4,761 wavevectors, except in the three lowest branches, which our own script summed over 6,000 distinct ones that crowd towards Γ. There the three- and four-phonon rates are interpolated, with the three-phonon ones near Γ calculated on meshes two and four times as fine. For longer waves than were calculated, both are taken to fall as the square of the frequency. What the full solution of the Boltzmann equation adds to the relaxation times' result was taken from a mesh of 729 wavevectors, and the tunnelling between branches was added."], "known_error": "This method missed our pass mark against measurements at 300 K. For 11 impurities that give few free carriers, r²SCAN's added thermal resistivity is typically off by a factor of 1.6, either way, where the mark was 1.5. The worst three are off by 2.5 to 3, and the conductivity itself typically by 22%. Of 21 pairs of their samples that differ clearly, 15 are in the right order. A twelfth impurity gave no result. No oxide is in that check. It's much worse for dopants that give free carriers. For five in Si, 3C-SiC and GaN, the measured added resistivity is typically four times r²SCAN's, and can be far more, probably because the carriers' own scattering is left out. So these values aren't those of a crystal with that many free carriers. The change in the force constants is cut off beyond the nearest atoms, in every method alike. Against r²SCAN's own forces for a frozen sound wave, on ten dopants, that put the bonds' part of the scattering off by about 10% in the middle of the acoustic band, and by a typical factor of 1.5 (2.7 at worst) at the lowest frequencies tested, either way. Against published calculations of 12 defects, r²SCAN's added resistivity is within 40% for nine. For three shallow dopants it's about two to four times smaller than theirs, which we haven't explained."}, "results": {"r²SCAN": {"mean_conductivity_at_300_K_without_free_carriers_W_per_m_K": {"pure": 24.6, "1e17 per cm³": 24.6, "1e18 per cm³": 24.6, "1e19 per cm³": 24.3, "1e20 per cm³": 21.8, "1e21 per cm³": 14.3}, "defects_per_cm3_that_lower_it_by": {"a tenth": 8.4e+19, "half": "over 1e21"}, "with_1e20_defects_per_cm3": {"fall_at_300_K_percent": 11, "added_thermal_resistivity_at_300_K_m_K_per_kW": 5.3, "conductivity_at_300_K_with_part_of_the_scattering_W_per_m_K": {"the change of mass alone": 23.7, "the change of the bonds alone": 22.6}, "other_conductivities_W_per_m_K": {"across c, at 300 K": {"pure": 27.8, "with_defects": 24.2}, "along c, at 300 K": {"pure": 18.2, "with_defects": 17.1}, "at 200 K": {"pure": 43.5, "with_defects": 36.1}, "at 400 K": {"pure": 17.2, "with_defects": 15.7}, "at 600 K": {"pure": 10.6, "with_defects": 10.0}, "with boundaries that limit free paths to 20 nm, at 300 K": {"pure": 5.76, "with_defects": 5.1}, "with boundaries that limit free paths to 100 nm, at 300 K": {"pure": 10.4, "with_defects": 8.87}, "with boundaries that limit free paths to 1000 nm, at 300 K": {"pure": 17.0, "with_defects": 14.5}}, "below_which_half_of_the_heat_is_carried_by_relaxation_times_at_300_K": {"frequency_THz": {"pure": 1.7}, "free_path_nm": {"pure": 180}}, "mean_scattering_rates_of_phonons_at_300_K_per_ns": {"0.5 THz": {"by_the_defects": 0.013, "by_their_mass_alone": 0.0033, "by_their_bonds_alone": 0.0089, "in_the_pure_crystal": 1.8}, "1 THz": {"by_the_defects": 0.21, "by_their_mass_alone": 0.057, "by_their_bonds_alone": 0.13, "in_the_pure_crystal": 8.0}, "1.5 THz": {"by_the_defects": 1.3, "by_their_mass_alone": 0.36, "by_their_bonds_alone": 0.67, "in_the_pure_crystal": 21}, "2 THz": {"by_the_defects": 3.9, "by_their_mass_alone": 1.1, "by_their_bonds_alone": 2.0, "in_the_pure_crystal": 37}, "3 THz": {"by_the_defects": 38, "by_their_mass_alone": 2.3, "by_their_bonds_alone": 33, "in_the_pure_crystal": 130}, "4 THz": {"by_the_defects": 53, "by_their_mass_alone": 23, "by_their_bonds_alone": 39, "in_the_pure_crystal": 170}}}, "lowest_resonance": {"frequency_THz": 4.1}, "the_guest's_neighbours": [{"to": "3 O", "distance_Å": 1.93, "stretching_constant_eV_per_Å2": 18.0}, {"to": "2 O", "distance_Å": 1.96, "stretching_constant_eV_per_Å2": 14.7}], "Ga's_neighbours_in_the_pure_crystal": [{"to": "3 O", "distance_Å": 1.92, "stretching_constant_eV_per_Å2": 7.7}, {"to": "1 O", "distance_Å": 1.95, "stretching_constant_eV_per_Å2": 5.6}, {"to": "1 O", "distance_Å": 1.97, "stretching_constant_eV_per_Å2": 5.3}], "principal_stiffnesses_against_moving_that_atom_alone_eV_per_Å2": {"Sb": [40.6, 40.6, 40.6], "Ga in the pure crystal": [17.6, 20.7, 20.7]}}, "HSE06": {"mean_conductivity_at_300_K_without_free_carriers_W_per_m_K": {"pure": 25.5, "1e17 per cm³": 25.5, "1e18 per cm³": 25.4, "1e19 per cm³": 25.1, "1e20 per cm³": 22.7, "1e21 per cm³": 15.1}, "defects_per_cm3_that_lower_it_by": {"a tenth": 8.7e+19, "half": "over 1e21"}, "with_1e20_defects_per_cm3": {"fall_at_300_K_percent": 11, "added_thermal_resistivity_at_300_K_m_K_per_kW": 4.9, "conductivity_at_300_K_with_part_of_the_scattering_W_per_m_K": {"the change of mass alone": 24.5, "the change of the bonds alone": 23.5}, "other_conductivities_W_per_m_K": {"across c, at 300 K": {"pure": 28.7, "with_defects": 25.0}, "along c, at 300 K": {"pure": 19.1, "with_defects": 17.9}, "at 200 K": {"pure": 44.8, "with_defects": 37.4}, "at 400 K": {"pure": 17.8, "with_defects": 16.3}, "at 600 K": {"pure": 11.0, "with_defects": 10.4}, "with boundaries that limit free paths to 20 nm, at 300 K": {"pure": 5.88, "with_defects": 5.21}, "with boundaries that limit free paths to 100 nm, at 300 K": {"pure": 10.7, "with_defects": 9.14}, "with boundaries that limit free paths to 1000 nm, at 300 K": {"pure": 17.4, "with_defects": 14.9}}, "below_which_half_of_the_heat_is_carried_by_relaxation_times_at_300_K": {"frequency_THz": {"pure": 1.7}, "free_path_nm": {"pure": 180}}, "mean_scattering_rates_of_phonons_at_300_K_per_ns": {"0.5 THz": {"by_the_defects": 0.012, "by_their_mass_alone": 0.0031, "by_their_bonds_alone": 0.0089, "in_the_pure_crystal": 1.7}, "1 THz": {"by_the_defects": 0.19, "by_their_mass_alone": 0.053, "by_their_bonds_alone": 0.13, "in_the_pure_crystal": 8.2}, "1.5 THz": {"by_the_defects": 1.1, "by_their_mass_alone": 0.33, "by_their_bonds_alone": 0.6, "in_the_pure_crystal": 20}, "2 THz": {"by_the_defects": 3.2, "by_their_mass_alone": 0.98, "by_their_bonds_alone": 1.8, "in_the_pure_crystal": 35}, "3 THz": {"by_the_defects": 29, "by_their_mass_alone": 1.9, "by_their_bonds_alone": 26, "in_the_pure_crystal": 120}, "4 THz": {"by_the_defects": 49, "by_their_mass_alone": 23, "by_their_bonds_alone": 35, "in_the_pure_crystal": 170}}}, "lowest_resonance": {"frequency_THz": 4.1}, "the_guest's_neighbours": [{"to": "3 O", "distance_Å": 1.91, "stretching_constant_eV_per_Å2": 19.5}, {"to": "2 O", "distance_Å": 1.94, "stretching_constant_eV_per_Å2": 15.6}], "Ga's_neighbours_in_the_pure_crystal": [{"to": "3 O", "distance_Å": 1.91, "stretching_constant_eV_per_Å2": 7.0}, {"to": "2 O", "distance_Å": 1.96, "stretching_constant_eV_per_Å2": 4.8}], "principal_stiffnesses_against_moving_that_atom_alone_eV_per_Å2": {"Sb": [42.8, 43.1, 43.2], "Ga in the pure crystal": [17.0, 20.2, 20.2]}}, "PBEsol": {"mean_conductivity_at_300_K_without_free_carriers_W_per_m_K": {"pure": 23.3, "1e17 per cm³": 23.3, "1e18 per cm³": 23.3, "1e19 per cm³": 23.0, "1e20 per cm³": 20.7, "1e21 per cm³": 13.7}, "defects_per_cm3_that_lower_it_by": {"a tenth": 8.6e+19, "half": "over 1e21"}, "with_1e20_defects_per_cm3": {"fall_at_300_K_percent": 11, "added_thermal_resistivity_at_300_K_m_K_per_kW": 5.4, "conductivity_at_300_K_with_part_of_the_scattering_W_per_m_K": {"the change of mass alone": 22.5, "the change of the bonds alone": 21.4}, "other_conductivities_W_per_m_K": {"across c, at 300 K": {"pure": 26.2, "with_defects": 22.9}, "along c, at 300 K": {"pure": 17.5, "with_defects": 16.4}, "at 200 K": {"pure": 41.0, "with_defects": 34.1}, "at 400 K": {"pure": 16.3, "with_defects": 14.9}, "at 600 K": {"pure": 10.2, "with_defects": 9.63}, "with boundaries that limit free paths to 20 nm, at 300 K": {"pure": 5.48, "with_defects": 4.85}, "with boundaries that limit free paths to 100 nm, at 300 K": {"pure": 9.81, "with_defects": 8.4}, "with boundaries that limit free paths to 1000 nm, at 300 K": {"pure": 16.0, "with_defects": 13.8}}, "below_which_half_of_the_heat_is_carried_by_relaxation_times_at_300_K": {"frequency_THz": {"pure": 1.6}, "free_path_nm": {"pure": 190}}, "mean_scattering_rates_of_phonons_at_300_K_per_ns": {"0.5 THz": {"by_the_defects": 0.016, "by_their_mass_alone": 0.0037, "by_their_bonds_alone": 0.012, "in_the_pure_crystal": 1.9}, "1 THz": {"by_the_defects": 0.25, "by_their_mass_alone": 0.063, "by_their_bonds_alone": 0.16, "in_the_pure_crystal": 8.4}, "1.5 THz": {"by_the_defects": 1.5, "by_their_mass_alone": 0.39, "by_their_bonds_alone": 0.79, "in_the_pure_crystal": 22}, "2 THz": {"by_the_defects": 4.5, "by_their_mass_alone": 1.2, "by_their_bonds_alone": 2.4, "in_the_pure_crystal": 40}, "3 THz": {"by_the_defects": 38, "by_their_mass_alone": 3.2, "by_their_bonds_alone": 31, "in_the_pure_crystal": 120}, "4 THz": {"by_the_defects": 56, "by_their_mass_alone": 27, "by_their_bonds_alone": 41, "in_the_pure_crystal": 190}}}, "lowest_resonance": {"frequency_THz": 3.9}, "the_guest's_neighbours": [{"to": "3 O", "distance_Å": 1.94, "stretching_constant_eV_per_Å2": 17.4}, {"to": "2 O", "distance_Å": 1.97, "stretching_constant_eV_per_Å2": 14.0}], "Ga's_neighbours_in_the_pure_crystal": [{"to": "3 O", "distance_Å": 1.91, "stretching_constant_eV_per_Å2": 6.9}, {"to": "1 O", "distance_Å": 1.96, "stretching_constant_eV_per_Å2": 5.1}, {"to": "1 O", "distance_Å": 1.97, "stretching_constant_eV_per_Å2": 4.8}], "principal_stiffnesses_against_moving_that_atom_alone_eV_per_Å2": {"Sb": [37.9, 37.9, 37.9], "Ga in the pure crystal": [16.3, 19.0, 19.0]}}}, "agreement": "At 300 K, 1e20 of these defects per cm³ lower the mean conductivity by 11% in r²SCAN, 11% in HSE06 and 11% in PBEsol. So the methods agree closely on the added resistivity, whose largest value is 1.11 times the smallest. Beside that of the Ga that it replaces, the guest's mean stiffness is 107% higher in r²SCAN, 125% higher in HSE06 and 109% higher in PBEsol. In every method the change of the bonds alone scatters more than that of mass. The lowest resonance is at 4.1 THz in r²SCAN, 4.1 THz in HSE06 and 3.9 THz in PBEsol.", "structure": {"host": {"cell_in_Å": {"r²SCAN": {"a": 3.317, "c": 25.809}, "HSE06": {"a": 3.313, "c": 25.837}, "PBEsol": {"a": 3.317, "c": 25.791}}, "sites_in_r²SCAN": [["Zn", "3a", 0.0, 0.0, -0.0004], ["In", "3a", 0.0, 0.0, 0.2153], ["Ga", "3a", 0.0, 0.0, 0.4313], ["O", "3a", 0.0, 0.0, 0.0973], ["O", "3a", 0.0, 0.0, 0.3548], ["O", "3a", 0.0, 0.0, 0.507], ["O", "3a", 0.0, 0.0, 0.9232]], "starting_structure": "a calculated one from the Materials Project"}, "the_guest's_place_in_r²SCAN_as_fractions_of_the_cell": [0.0, 0.0, 0.431], "nearby_atoms_in_r²SCAN_in_Å_from_the_guest_with_x_along_a_and_y_in_the_plane_of_a_and_b": [["Sb", 0.0, 0.0, 0.0], ["O", -1.67, 0.96, 0.0], ["O", 0.0, -1.93, 0.0], ["O", 1.67, 0.96, 0.0], ["O", 0.0, 0.0, 1.95], ["O", 0.0, 0.0, -1.96], ["Zn", -1.75, 1.01, -2.59], ["Zn", 0.0, -2.02, -2.59], ["Zn", 1.75, 1.01, -2.59], ["Ga", 1.72, -2.93, 0.03], ["Ga", 1.67, 2.96, 0.03], ["Ga", -1.67, 2.96, 0.03], ["Ga", 3.4, -0.03, 0.03], ["Ga", -3.4, -0.03, 0.03], ["Ga", -1.72, -2.93, 0.03]]}, "notes": {"on all the methods": ["These values are for this defect alone, spread at random, with no clusters or precipitates. The higher concentrations may be far more than the crystal can dissolve.", "A charged defect comes with free carriers or with other defects that balance its charge, and their own scattering is left out, as is any heat that carriers conduct. For a shallow dopant, the free carriers can scatter more than the dopant does.", "The charge's pull on the ions is included only within the supercell. In 16 tests in r²SCAN, carrying it on to 11 Å by Coulomb's law typically raised the added resistivity by about 10% (from −4 to +21%), so it's probably a little low here, unless other charges screen that pull. The rates at the lowest frequencies typically rose by half, and at most nearly threefold, while some others fell. In 56 more tests it moved the lowest resonance by over 10% in about a tenth, and at most by a factor of two.", "In r²SCAN the defect has less symmetry in the small supercell than in the large one. So where HSE06 and PBEsol split neighbours or stiffnesses that are alike in r²SCAN, that's probably their small supercell's doing.", "Spin–orbit coupling is left out.", "In r²SCAN, the added resistivity at 1e20 per cm³ changes by 0.14% without the finest mesh of wavevectors, by relaxation times, and by 12% if the second neighbours' own force constants come from the strain alone.", "The real material's atoms are disordered, which scatters phonons strongly. This ordered model conducts much better, so a defect lowers its conductivity by a larger share.", "The pure crystal's own force constants and scattering rates were calculated once beforehand, in 1,491 core-hours, which the runs below leave out.", "VASP prints its BRMIX warning once in a charged cell's first, rough run, since that starts from neutral atoms' density. That one is harmless."]}, "run_times": ["r²SCAN relaxation in VASP (63 atoms): 1,317 s on 16 vCPUs (AMD EPYC).", "r²SCAN force constants in VASP, 2 runs (63 atoms): 3,128 to 4,038 s each on 16 vCPUs (AMD EPYC).", "the change in the force constants, and the supercell's stability, 4 runs: 1 to 2 s each on 4 vCPUs (AMD EPYC, Intel Xeon).", "r²SCAN relaxation in VASP (175 atoms): 2,588 s on 32 vCPUs (AMD EPYC).", "r²SCAN force constants in VASP, 4 runs (175 atoms): 1,924 to 4,535 s each on 32 vCPUs (AMD EPYC, Intel Xeon).", "the T-matrix, and the Boltzmann equation in phono3py, 3 runs: 171 to 286 s each on 16 vCPUs (AMD EPYC, Intel Xeon).", "the scattering's phase shifts, for any resonances, 3 runs: 55 to 95 s each on 16 vCPUs (AMD EPYC).", "HSE06 relaxation in VASP (63 atoms): 1,187 s on 16 vCPUs (AMD EPYC).", "HSE06 force constants in VASP, 5 runs (63 atoms): 1,416 to 2,279 s each on 16 vCPUs (AMD EPYC, Intel Xeon).", "PBEsol relaxation in VASP (63 atoms): 171 s on 16 vCPUs (AMD EPYC).", "PBEsol force constants in VASP (63 atoms): 1,869 s on 16 vCPUs (AMD EPYC)."]}